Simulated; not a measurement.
{"formula": "Zn3BeTe4", "space_group": "P-43m", "property": "point defect", "of": {"defect": "Be vacancy"}, "method": {"name": "r²SCAN+rVV10 supercell at one k-point, searched from several starting structures in PBEsol, corrected for its size, and set against HSE06's band edges", "program": "VASP 6.6.1, with our DFT code for the band edges and the permittivity, and pydefect 0.10.1 for the correction", "known_error": "This sort of defect wasn't checked systematically, but donors' levels deeper than 0.1 eV were 0.4 eV from measured ones on average, and anion vacancies' 0.6 eV, and localised holes were up to 0.8 eV too deep; formation energies were 0.5 eV off for Schottky and Frenkel pairs, nearly all in halides, and a like calculation of neutral oxygen vacancies was 0.8 eV off."}, "notes": ["Charges from +4 to −2 were calculated, in a supercell of 48 atoms whose images lie 10.3 Å apart. There, at one mean-value k-point, away from Γ, VASP relaxed 37 defect structures with PBEsol, and then, with r²SCAN+rVV10, the best at each charge that the defect held. A relaxation stops, often at its first step in the second functional, once it is predicted to gain under 4 meV more in the first or 8 meV in the second, and that gain is counted. One that runs out of steps may have up to 50 meV left. The size correction (after Kumagai and Oba) uses a static permittivity of 9.8.", "At a charge of 0 or above, the vacancy's holes can bond the anions around it in many ways. So further starting structures brought those anions together, or moved one towards the empty site. The most promising new structures, if any, were also relaxed in r²SCAN+rVV10, and count where it finds them clearly lower. A still lower one isn't ruled out.", "The remaining notes are on the crystal's structure and ground state.", "The gap in r²SCAN+rVV10 is typically 20 to 30% too narrow, by our tests.", "With spin–orbit coupling a gap in r²SCAN+rVV10 is usually too narrow, so it needn't be nearer the real one than the gap without."], "caution": "Some of these results are doubtful; see the notes after them.", "structure": {"cell": {"a": 5.972}, "sites": [["Zn", "3c", 0, 0.5, 0.5], ["Be", "1a", 0, 0, 0], ["Te", "4e", 0.2393, 0.2393, 0.2393]], "relaxed_in": "r²SCAN+rVV10", "starting_structure": "a calculated one, made by putting other elements into a structure from the Materials Project or the Crystallography Open Database and relaxing it with the learned potential PET-OMat"}, "values": {"host_band_gap_eV": 2.78, "stable_charges": [0, -1, -2], "further_charges_may_be_stable": true, "transition_levels": [{"charges": "0/-1", "above_valence_band_eV": null, "below_conduction_band_eV": null}, {"charges": "-1/-2", "above_valence_band_eV": 0.58, "below_conduction_band_eV": 2.2}], "formation_energy_with_fermi_level_at_valence_band_top_eV": {"0": null, "-1": 1.93, "-2": 2.51}, "formation_energy_with_fermi_level_in_mid_gap_eV": -0.27, "growth_for_these_energies": {"favours_the_defect": "most", "chemical_potentials_from_elements_at_0_K_eV": {"Be": -0.92}, "in_equilibrium_with": ["the phases into which the crystal would decompose, in its place", "elemental Te", "solid BeTe from the Materials Project"]}, "opposite_growth": {"chemical_potentials_from_elements_at_0_K_eV": {"Be": 0.0}, "in_equilibrium_with": ["the phases into which the crystal would decompose, in its place", "elemental Be"], "adds_to_formation_energy_eV": 0.92}, "unpaired_electrons": {"-1": 1, "-2": 0}}, "ground_state": {"method": "r²SCAN+rVV10", "program": "our DFT code", "energy_above_hull_meV_per_atom": 12, "magnetic_order": "none"}, "notes_on_the_results": {"notes": ["Aligned by the mean electrostatic potential, HSE06's valence-band top lies 0.26 eV below r²SCAN+rVV10's, and its conduction-band bottom 0.24 eV above r²SCAN+rVV10's, whose gap is 2.28 eV with the supercell's settings. These values leave out spin–orbit coupling, which narrows the ground state's gap by 0.28 eV. Unless it is said below, a deep level stays put while those edges move, so its depth changes by that edge's shift.", "The level (0/−1) isn't given: a further hole may well be held like the one before it, but this method can't show how deeply. At the level (−1/−2) the hole is localised on a single Te (one with 3 Zn neighbours), though it is at the point of spreading. Its energy is taken from the orbital that it empties, in the distorted cell with that orbital filled, since r²SCAN would spread it out, and moves with the valence-band top from r²SCAN to HSE06. In our tests holes that spread this far over their neighbours came out 0.2 to 0.3 eV too deep in a cell of the usual size. It isn't known whether the defect can turn positive.", "At a charge of −2, its 4 nearest Te (at first 2.48 Å away) move about 0.05 Å inwards. At a charge of −1 the defect has the localised hole. 48% of its orbital is on one Te, with 6% on another Te nearby. The first Te's 3 bonds to Zn, of 2.57 Å, lengthen by 0.05 Å. The Te moves 0.30 Å relative to those neighbours.", "At a charge of +2 it or the atoms near it can rearrange, but the best such structure that was found misses being stable by 0.56 eV where it comes nearest: one Te atom nearby moves 1.7 Å towards the site, and then has 2 Te at 2.82 Å and 1 Zn at 2.95 Å.", "These energies put the crystal 12 meV per atom above its competing phases of other formulas, which is within the functional's error, so it is taken as level with them, which narrows the chemical potentials' range or fixes them.", "The following capture's numbers are only for information, and aren't settled, since the carrier is loosely trapped, and in GaN such a one's emission came out 0.8 eV too low. At a charge of −1 the defect can capture an electron from the conduction-band bottom, which frees 2.20 eV. The atoms then move, by 4.4 amu^½ Å in mass-weighted distance, and give 0.26 eV to phonons, so the emission peaks at 1.94 eV. Of that relaxation, 0.07 eV is the correction for the cell's size, mostly for the ions' polarisation beyond it. The motion and its forces are only those within the cell. By the forces that set off that motion, the phonons' mean energy is 17 meV, and so the Huang–Rhys factor is 15. That makes the band 0.16 eV wide at half its height in the cold, and 0.28 eV at 300 K. The two states' parabolas cross 3.6 eV up, which is the classical barrier to capture without light. Any error in HSE06's gap passes into these energies.", "These further numbers aren't settled. By r²SCAN+rVV10's own states, at +4, +3, +2, +1, 0, −1 and −2, without the trapped one, (0/−1) lies 0.07 eV inside the valence band. A carrier in a wide orbital is counted from its band edge there, and moves with it from r²SCAN to HSE06. The energy of so spread a hole depends on the cell. At its one k-point, the perfect crystal's highest filled level lies 0.52 eV below the valence-band top.", "These numbers aren't settled, and are only for information. With the Fermi level at the valence-band top, the formation energy came out at 2.40 eV at a charge of +2, 2.20 eV at +1 and 1.84 eV or less at 0. A bound isn't a run's energy, but that of the next charge with a weakly bound carrier added.", "With the Fermi level at the valence-band top, the formation energy is 3.40 eV at a charge of +4 and 2.71 eV at +3. By these runs those charges are never stable, and in a larger cell the defect may not keep them.", "With the Fermi level less than 1.52 eV below the conduction-band bottom its energy is below zero, so it would form until it had pushed the Fermi level back.", "Only the nearest neighbours are listed, so longer bonds may be left out. HSE06 often makes so wide a gap too narrow, by a few tenths of an eV or, in the widest, by over 2 eV, so levels may lie further from one edge or both than is given, and one just inside the true gap may be missed. The edges' error also passes into the formation energies of charged states, and of those with a shallow or localised carrier."]}, "run_times": {"this_property": ["Our DFT code, r²SCAN single point, 2 runs (8 atoms): 6 s (54 k-points) and 8 s (256 k-points) on 4 vCPUs (AMD EPYC).", "Our DFT code, r²SCAN single point with band energies, 2 runs (8 atoms, 54 k-points): 5 s (bands at 4 k-points) and 8 s (bands at 19 k-points) on 4 vCPUs (AMD EPYC).", "Our DFT code, HSE06 single point (8 atoms, 54 k-points): 18 s on 16 vCPUs (AMD EPYC).", "Our DFT code, r²SCAN single point with band energies (8 atoms, 5×5×5 k-mesh, bands at 4 k-points): 9 s on 4 vCPUs (AMD EPYC).", "Our DFT code, r²SCAN DFPT Γ-point phonons, permittivity and Born charges with their ground state (8 atoms, 5×5×5 k-mesh, further k-points of its own for the field's response): 93 s on 4 vCPUs (Intel Xeon Platinum 8124M).", "pydefect, finite-size charge corrections, 43 runs: 2 to 3 s each on 4 vCPUs, summing to 92 s.", "Its runs, timed or not, include those on the perfect crystal, and any on an element, but not those behind its hull of competing phases."]}}